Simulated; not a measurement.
{"formula": "Hf3ZrN", "space_group": "Pm-3m", "property": "optical response and colour of a metal", "method": {"name": "r²SCAN", "program": "dft", "known_error": "In our tests on 21 metals, its reflectance near 633 nm missed the measured one by 4 percentage points in the median, but by 19 to 28 in copper, TiN and AuAl₂, and in an earlier test by 38 in VN."}, "notes": ["The spectrum is that of independent particles, without local fields or spin–orbit coupling. The free electrons' damping isn't calculated, but taken as 0.1 eV. The transitions between bands are smeared by 0.1 eV, and their lifetimes, which would smooth peaks and dips, are left out.", "A reflectance is a flat surface's at normal incidence, and the colour is that of its mirror reflection in daylight. They and ε are means over polarisations. The film is free-standing and has that mean ε, and the sunlight is AM1.5G. The sphere is far smaller than the wavelength, and a value for a range is a mean over photon energy. The dip is the lowest clear local minimum from 390 to 750 nm, and its place is only rough.", "The lowest plasmon is taken as the first energy at which ε₁ rises through zero with an ε₂ under 2, or under 5 if that zero is sharp. The strongest peak of energy loss can lie far higher. Over 8 eV ε₁ often grazes zero, so the plasmon can be many eV wide, and another zero could have counted. Its energy hasn't been tested against measurement."], "caution": "The crystal's structure or ground state is in some doubt; see the notes after the results.", "structure": {"cell": {"a": 4.508}, "sites": [["Hf", "3c", 0, 0.5, 0.5], ["Zr", "1a", 0, 0, 0], ["N", "1b", 0.5, 0.5, 0.5]], "relaxed_in": "r²SCAN", "starting_structure": "a calculated one from the Alexandria database"}, "values": {"unscreened_plasma_energy_of_free_electrons_eV": 4.28, "lowest_plasmon_eV": 12.39, "interband_onset_eV": null, "reflectance_percent": {"450 nm": 47, "550 nm": 49, "633 nm": 55, "650 nm": 55}, "permittivity_at_633_nm": {"ε1": -1.6, "ε2": 20}, "dip_in_reflectance": {"wavelength_nm": 460, "reflectance_percent": 47}, "interband_ε2": {"0.5 eV": 40, "0.75 eV": 30, "1 eV": 25, "1.25 eV": 29, "1.5 eV": 30, "2 eV": 19, "3 eV": 17, "5 eV": 6.9}, "plasmonic_quality_−ε1/ε2_at_633_nm": 0.08, "colour_CIELAB": {"L*": 76, "a*": 4, "b*": 3, "C*": 5}, "sunlight_absorbed_by_an_opaque_piece_percent": 44, "daylight_through_a_10_nm_film_percent": 28, "absorption_of_a_small_sphere_in_water_um2_per_um3": {"400 to 700 nm": 15, "700 to 1350 nm": 5.3}, "mean_interband_ε2_from_800_to_2500_nm": 30}, "ground_state": {"method": "r²SCAN", "program": "dft", "energy_above_hull_meV_per_atom": 83, "magnetic_order": "none"}, "notes_on_the_results": {"notes": ["The mean ε₁ first rises through zero at 0.99 eV, but with an ε₂ of 27 that is too damped to count as a plasmon. The lowest zero that is sharp, or has little loss, is the plasmon at 12.39 eV.", "The mean ε₂ of the transitions between bands is already over 1 at 0.3 eV, the lowest energy that is looked at, so no onset is given. A clear window, in which it stays under 1 just above the plasmon, is looked for only where the plasmon lies under 5 eV.", "The absorption of a small sphere of it in water has no strong, clear peak between 0.5 and 5 eV, but rises to 72 μm² per μm³ by 5 eV. The sphere's plasmon needs ε₁ near −3.5 and a small ε₂.", "The remaining notes are on the crystal's structure and ground state.", "Another structure of this formula, one from Alexandria in space group Cm, lies 45 meV per atom below the crystal."]}, "run_times": {"this_property": ["r²SCAN single point with independent-particle optics (5 atoms, 686 k-points, 48 empty bands): 4.1 min on 4 vCPUs (AMD EPYC)."]}}